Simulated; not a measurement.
{"formula": "ZrRh3In2", "space_group": "Cmmm", "property": "electric field gradients and quadrupole couplings", "method": {"name": "r²SCAN", "program": "dft", "known_error": "In our tests on 74 crystals, 83 quadrupole couplings of various elements lay typically 10% from the measured ones, and within 25% four times in five, though small ones can be far off."}, "notes": ["The gradients are for atoms at rest. Vzz is the tensor's principal value of largest size. A coupling is the size of eQVzz/h, for the isotope's tabulated quadrupole moment Q (Stone, IAEA, INDC(NDS)-0833, 2021). A site's number counts its element's sites in the structure's order.", "Spin–orbit coupling is left out, which can move the gradients at and beside In. In our tests it moved some heavy elements' by next to nothing, and Bi's in Bi₂Se₃ by over half."], "caution": "Some of these results are doubtful; see the notes after them.", "values": {"sites": {"Zr": {"Vzz_1e21_V_per_m2": 1.43, "asymmetry": 0.47, "isotope": "91Zr", "quadrupole_coupling_size_MHz": 6.07, "highest_NQR_line_MHz": 1.75}, "Rh1": {"Vzz_1e21_V_per_m2": 4.28, "asymmetry": 0.24}, "Rh2": {"Vzz_1e21_V_per_m2": -3.25, "asymmetry": 0.46}, "In1": {"Vzz_1e21_V_per_m2": 6.13, "asymmetry": 0.11, "Vzz_axis": "along c (towards a neighbouring In)", "isotope": "115In", "quadrupole_coupling_size_MHz": 114, "highest_NQR_line_MHz": 19.0}, "In2": {"Vzz_1e21_V_per_m2": -5.86, "asymmetry": 0.58, "Vzz_axis": "along a", "isotope": "115In", "quadrupole_coupling_size_MHz": 109, "highest_NQR_line_MHz": 17.7}, "In3": {"Vzz_1e21_V_per_m2": 4.32, "asymmetry": 0.86, "Vzz_axis": "along a", "isotope": "115In", "quadrupole_coupling_size_MHz": 80.6, "highest_NQR_line_MHz": 12.6}}}, "structure": {"cell": {"a": 4.638, "b": 13.933, "c": 6.253}, "sites": [["Zr", "4i", 0, 0.1618, 0], ["Rh", "4k", 0, 0, 0.2578], ["Rh", "8n", 0, 0.3294, 0.2441], ["In", "2b", 0.5, 0, 0], ["In", "2c", 0.5, 0, 0.5], ["In", "4j", 0, 0.1678, 0.5]], "relaxed_in": "r²SCAN", "starting_structure": "a calculated one from the Alexandria database"}, "ground_state": {"method": "r²SCAN", "program": "dft", "energy_above_hull_meV_per_atom": 26, "magnetic_order": "none"}, "notes_on_the_results": {"notes": ["By Löwdin's projections, In1's p orbital along the axis of Vzz holds 0.69 electrons, and the two across it 0.81 each on average; In2's p orbital along the axis of Vzz holds 0.74 electrons, and the two across it 0.70 each on average; In3's p orbital along the axis of Vzz holds 0.71 electrons, and the two across it 0.77 each on average. These counts move charge from anions to cations, so they compare only between sites with like neighbours, and to about 0.03 electron. In our tests an imbalance of under 0.2 electron followed the gradient poorly.", "At Zr, Rh1 and Rh2, a coarser mesh of k-points may change the gradient by up to a quarter, or by 0.04 × 10²¹ V/m² where it is small.", "Where the asymmetry is near 1, Vzz's sign and axis say little."]}, "run_times": {"this_property": ["r²SCAN single point with electric field gradients (12 atoms, 960 k-points): 16 s on 16 vCPUs (AMD EPYC).", "r²SCAN single point with electric field gradients (12 atoms, 432 k-points): 35 s on 4 vCPUs (AMD EPYC).", "r²SCAN single point (12 atoms, 432 k-points): 55 s on 4 vCPUs (AMD EPYC).", "Together these used 10 vCPU-minutes."]}}